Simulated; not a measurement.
{"film": "amorphous Ga–Zn oxide (Ga:Zn = 5:1)", "defect": "an oxygen vacancy", "method": "Plane-wave PAW DFT in VASP 6.6.1, with the potentials In_d, Ga_d_GW, Zn, O and H, at 450 eV, in a periodic amorphous cell of about 72 metal atoms, made self-consistent at the one k-point (¼, ¼, ¼). Each run begins with a rough one in PBEsol, which in a charged cell gives a BRMIX warning, as it starts from neutral atoms. Every run is a single point at a structure that r²SCAN relaxed in our DFT code, in a cell that a learned potential had quenched. A defect's structure is a minimum from a search about one site. It needn't be the lowest there, nor its charge the stable one. The cell has one defect for about 100 O, and a uniform background cancels any charge. Its O are matched to the perfect film's by the least movement, which also names any vacant site, and a distance from the defect is from the nearest of that site and its H. r²SCAN and LAK are meta-GGAs, and HSE06 is a screened hybrid. A hyperfine coupling, as ESR or ENDOR sees it, is between the cell's one unpaired electron and a nucleus, with the atoms at rest, scalar relativity and no spin–orbit coupling. It has an isotropic (Fermi contact) part and a dipolar one, and its principal values include both. The core's polarisation is included for O, and left out for the metals. The nuclear g-factors are 5.586 for ¹H, −0.758 for ¹⁷O, 1.231 for ¹¹⁵In, 1.344 for ⁶⁹Ga and 0.350 for ⁶⁷Zn, from PySCF's table. An atom's spin is that within its own sphere, so the atoms' spins add up to less than one, and H's small sphere holds only about 37% of a neutral H atom's. The spread is the share of the atoms over which the spin lies, by the participation ratio of their spins' sizes. The pattern's standard deviation is that in field of all the ESR lines together, resolved splittings included, from the couplings of all the cell's In, Ga and H, taken as those isotopes, over all directions, at a g of 2 and in a much greater field. It isn't one line's width, and where one nucleus gives most of it, ESR may see separate lines. In, Ga and Zn count as bonded to O within 2.65, 2.35 and 2.5 Å, and to H within 2.45, 2.2 and 2.25, and H to O within 1.3.", "film's_making": "The film is modelled by 8 cubic, periodic and stoichiometric cells of 174 atoms, with no surface and no hydrogen of their own. A learned potential cooled each from a melt, at 10 K/ps from 1,900 to 700 K, at no pressure. r²SCAN relaxed the cells to zero pressure, though a cube keeps a shear stress of about 1 GPa, and aged them: it put a vacancy (neutral, and +2) or a proton at each O, or a hydride beside each metal atom, relaxed, undid that and relaxed again, and kept any form that was over 0.04 eV lower with no O–O or metal–metal bond. A wider search can still find lower ones. A sputtered or ALD film isn't made so, and its structure may differ.", "known_errors": "Such a form is almost never the stable one, and many sites have none. Of about 2,100, 99% lay over the mean of the two neighbouring charges in HSE06, and a neutral H atom by 1.7 to 3.2 eV. In eight small radicals in r²SCAN, each element's largest principal values were on average within 3% of those of PySCF with all electrons. In another, whose spin lies in a p orbital of O, r²SCAN's isotropic part there was 50% too large, and HSE06's 4%. At a Zn with spin in its d shell, the core's term that is left out can exceed the isotropic coupling. In six defects' cells in r²SCAN, four k-points moved the largest isotropic coupling by at most 3%, though in three the gap closed, so a larger cell, which wasn't tried, might not hold the electron so. LAK's and HSE06's values are at r²SCAN's structure, and would differ at their own. No second code has repeated a film.", "lab_check": "Against the largest principal values at ten nuclei, of interstitial Zn in ZnSe, H in CaF₂, muonium in MgO and the radicals ZnH, GaO and InO, HSE06's median miss was 5%, with eight within 30%, which passes our bars of 15% and three quarters. r²SCAN's was 5%, and LAK's 6%. But the only Ga and In among them, in GaO and InO, were 46 and 68% too small in HSE06, 30 and 44% in r²SCAN, and 10 and 12% in LAK. We found no measured coupling of a vacancy, or in a film.", "series": "Hyperfine couplings: oxygen vacancies in amorphous Ga–Zn oxide (Ga:Zn = 5:1)", "cell": {"name": "cell 8, site 146", "atoms_with_no_defect": "Ga60 Zn12 O102", "side_Å": 12.8, "film's_density_g/cm³": 5.2}, "charge": "+1", "metals_about_the_vacant_site_in_the_perfect_film": "Ga2Zn", "atoms_within_4_Å_of_the_defect_or_described_below,_by_their_numbers_in_this_cell,_xyz_in_Å": "the vacant site: 0.00 0.00 0.00; Ga 24: 0.72 1.14 0.72; Zn 67: 1.08 -2.01 -0.49; O 79: -1.36 -0.47 -1.95; Ga 7: -2.13 0.82 -0.82; O 85: -0.75 2.09 1.37; O 109: -2.77 0.15 0.73; O 121: -0.88 -0.95 2.66; O 86: 1.94 2.26 -0.13; O 143: 1.66 0.95 2.33; Ga 35: -1.91 0.54 2.31; O 149: -1.34 2.50 -1.18; O 81: -0.52 -3.03 -0.90; O 112: 2.47 -1.35 -1.65; O 96: 3.00 -0.96 0.91; O 80: 0.66 1.17 -3.13; Zn 68: 0.89 -0.59 3.31; Zn 65: 1.37 2.52 -2.01; Ga 34: -0.95 0.31 -3.62; Ga 5: 3.44 0.63 1.72; Ga 15: -1.10 3.77 0.25; O 130: 1.99 -3.40 0.58; Ga 55: -2.34 -1.97 -2.58; Ga 49: 2.15 3.97 0.62; Zn 61: -0.87 3.31 3.08", "electrons": "one more than O²⁻, OH⁻, H⁻ and H₂ need", "spin's_spread": {"r²SCAN": 0.025, "LAK": 0.026, "HSE06": 0.022}, "atom_with_the_most_spin_in_its_sphere": {"r²SCAN": "Ga 24", "LAK": "Ga 24", "HSE06": "Ga 24"}, "nuclei,_which_are_any_H_and_the_atoms_with_the_most_spin_or_contact_density": [{"nucleus": "⁶⁹Ga of atom 24", "neighbours": "O at 1.86, 1.87 and 1.87 Å; nearest metal Ga at 2.94 Å", "from_the_defect_Å": 1.53, "in_the_perfect_film": "O at 1.79, 1.81, 1.84 and 1.88 Å; nearest metal Ga at 2.71 Å", "moved_from_there_Å": 0.29, "spin_in_s,_p_and_d": {"r²SCAN": "0.144 0.138 0.001", "LAK": "0.148 0.134 -0.001", "HSE06": "0.148 0.139 0.004"}, "isotropic_coupling_MHz": {"r²SCAN": 2801, "LAK": 2914, "HSE06": 2838}, "principal_values_MHz": {"r²SCAN": [2716, 2717, 2970], "LAK": [2826, 2827, 3090], "HSE06": [2751, 2752, 3011]}}, {"nucleus": "¹⁷O of atom 85", "neighbours_(and_how_many_O_each_metal_has)": "Ga at 1.87 Å (3 O), Ga at 2.05 Å (5 O), Zn at 2.11 Å (4 O), Ga at 2.16 Å (5 O)", "from_the_defect_Å": 2.61, "in_the_perfect_film": "Ga at 1.81 Å (4 O), Ga at 1.88 Å (5 O), Zn at 2.00 Å (4 O)", "moved_from_there_Å": 0.29, "spin_in_s,_p_and_d": {"r²SCAN": "0.005 0.061 0.000", "LAK": "0.005 0.062 0.000", "HSE06": "0.006 0.060 0.000"}, "isotropic_coupling_MHz": {"r²SCAN": -47.0, "LAK": -49.2, "HSE06": -46.7}, "principal_values_MHz": {"r²SCAN": [-34.4, -34.6, -71.9], "LAK": [-37.1, -37.5, -73.0], "HSE06": [-34.2, -34.5, -71.4]}}, {"nucleus": "¹⁷O of atom 86", "neighbours_(and_how_many_O_each_metal_has)": "Ga at 1.86 Å (3 O), Ga at 1.88 Å (4 O), Zn at 1.97 Å (4 O)", "from_the_defect_Å": 2.98, "in_the_perfect_film": "Ga at 1.86 Å (4 O), Ga at 1.88 Å (4 O), Ga at 1.96 Å (5 O)", "moved_from_there_Å": 0.6, "spin_in_s,_p_and_d": {"r²SCAN": "0.006 0.039 0.000", "LAK": "0.006 0.042 0.000", "HSE06": "0.006 0.038 0.000"}, "isotropic_coupling_MHz": {"r²SCAN": -56.1, "LAK": -57.2, "HSE06": -55.3}, "principal_values_MHz": {"r²SCAN": [-47.7, -48.1, -72.5], "LAK": [-49.0, -49.3, -73.3], "HSE06": [-46.8, -47.4, -71.7]}}, {"nucleus": "⁶⁷Zn of atom 67", "neighbours": "O at 1.93, 1.94 and 1.97 Å; nearest metal Ga at 2.95 Å", "from_the_defect_Å": 2.34, "in_the_perfect_film": "O at 1.97, 2.00, 2.02 and 2.09 Å; nearest metal Ga at 3.12 Å", "moved_from_there_Å": 0.35, "spin_in_s,_p_and_d": {"r²SCAN": "0.007 0.011 0.007", "LAK": "0.005 0.010 0.009", "HSE06": "0.007 0.011 0.005"}, "isotropic_coupling_MHz": {"r²SCAN": 30.9, "LAK": 22.3, "HSE06": 30.4}, "principal_values_MHz": {"r²SCAN": [27.4, 29.1, 36.2], "LAK": [18.4, 20.4, 28.1], "HSE06": [27.1, 28.5, 35.5]}}, {"nucleus": "⁶⁹Ga of atom 49", "neighbours": "O at 1.82, 1.84, 1.85 and 1.88 Å; nearest metal Ga at 3.05 Å", "from_the_defect_Å": 4.55, "in_the_perfect_film": "O at 1.83, 1.84, 1.85 and 1.86 Å; nearest metal Ga at 3.03 Å", "moved_from_there_Å": 0.14, "spin_in_s,_p_and_d": {"r²SCAN": "0.003 0.004 0.001", "LAK": "0.003 0.004 0.001", "HSE06": "0.003 0.004 0.001"}, "isotropic_coupling_MHz": {"r²SCAN": 64.8, "LAK": 60.7, "HSE06": 56.2}, "principal_values_MHz": {"r²SCAN": [61.4, 62.0, 71.1], "LAK": [57.0, 57.6, 67.5], "HSE06": [52.9, 53.5, 62.1]}}, {"nucleus": "⁶⁷Zn of atom 61", "neighbours": "O at 1.96, 1.96, 2.02 and 2.11 Å; nearest metal Ga at 2.88 Å", "from_the_defect_Å": 4.61, "in_the_perfect_film": "O at 1.98, 2.00, 2.00 and 2.02 Å; nearest metal Ga at 2.92 Å", "moved_from_there_Å": 0.12, "spin_in_s,_p_and_d": {"r²SCAN": "0.002 0.001 0.003", "LAK": "0.002 0.001 0.003", "HSE06": "0.002 0.001 0.002"}, "isotropic_coupling_MHz": {"r²SCAN": 8.0, "LAK": 7.1, "HSE06": 6.7}, "principal_values_MHz": {"r²SCAN": [7.0, 7.7, 9.2], "LAK": [6.2, 6.8, 8.4], "HSE06": [5.9, 6.4, 7.8]}}], "ESR_pattern's_standard_deviation_mT": {"whole": {"r²SCAN": 112.0, "LAK": 116.5, "HSE06": 113.5}, "without_the_nucleus_that_adds_most": {"r²SCAN": 3.0, "LAK": 2.8, "HSE06": 2.6}}, "run_times": ["r²SCAN single point with spin, and hyperfine couplings, in VASP (173 atoms): 1,233 s on 16 vCPUs (AMD EPYC).", "LAK single point with spin, and hyperfine couplings, in VASP (173 atoms): 1,909 s on 16 vCPUs (Intel Xeon).", "HSE06 single point with spin, and hyperfine couplings, in VASP (173 atoms): 5,200 s on 32 vCPUs (AMD EPYC)."]}